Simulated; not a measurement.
{"formula": "Ba5TiN4F2", "space_group": "Amm2", "property": "relaxed structure and formation energy", "method": {"name": "r²SCAN", "program": "dft", "known_error": "On compounds other than oxides and halides in our tests, it missed measured formation enthalpies by 0.06 eV per atom and volumes by 1.6% on average. Its competing phases and elements may have used any of our builds. Put on one zero, their energies agreed within 0.13 meV per atom in nine of ten, but about one magnetic run in fifty ended in another state."}, "notes": ["A learned potential took the relaxation's first steps, and DFT finished it. No distortion of lower symmetry was looked for, except any that an order of spins or orbitals brings, so the crystal may be unstable against one.", "The hull is built from a list of measured and predicted phases of these elements, in the same method. Most of those were relaxed by a learned potential and then loosely by DFT, which in a few left the potential's cell as it was.", "In our tests the cohesive energies of 22 transition metals missed by 0.4 eV per atom on average, and a compound carries its elements' errors in proportion.", "A label such as Ba1 counts that element's sites, in the structure's order.", "The formation energy is relative to bcc Ba, ω-Ti (lower in r²SCAN than its usual form), N₂ molecules and F₂ molecules.", "Our list of phases has no other structure of this formula, so none was compared."], "structure": {"cell": {"a": 7.783, "b": 10.2, "c": 6.37}, "sites": [["Ba", "2a", 0, 0, 0], ["Ba", "8f", 0.2824, 0.1815, 0.4902], ["Ti", "2b", 0.5, 0, 0.011], ["N", "4c", 0.2924, 0, 0.1878], ["N", "4e", 0.5, 0.1548, 0.8295], ["F", "4d", 0, 0.2187, 0.7577]], "relaxed_in": "r²SCAN", "before_relaxation": {"source": "a calculated one from the Alexandria database", "space_group": "Amm2", "cell": {"a": 7.889, "b": 10.374, "c": 6.432}, "sites": [["Ba", "2a", 0, 0, 0], ["Ba", "8f", 0.2827, 0.1813, 0.4889], ["Ti", "2b", 0.5, 0, 0.0099], ["N", "4c", 0.294, 0, 0.1879], ["N", "4e", 0.5, 0.1535, 0.8277], ["F", "4d", 0, 0.2145, 0.7592]]}}, "values": {"formation_energy_eV_per_atom": -1.762, "energy_above_hull_meV_per_atom": 83, "cohesive_energy_eV_per_atom": 4.74, "band_gap_eV": 1.03, "gap_is_direct": false, "least_direct_gap_eV": 1.08, "density_g_per_cm3": 5.44, "volume_Å3_per_atom": 21.07, "magnetic_order": "none", "dimensions_of_bonding": 3, "is_polar": true, "nearest_neighbours_Å": {"Ti–N": 1.96, "Ba–N": 2.57, "Ba–F": 2.71}, "neighbours": {"Ba1": "2 N at 2.57 Å and 4 F (2 at 2.71 and 2 at 3.31 Å)", "Ba2": "4 N (3 at 2.59 to 2.76 and 1 at 3.49 Å), 2 F at 2.81 and 2.84 Å and 3 Ba (1 at 3.39 and 2 at 3.48 Å)", "Ti": "4 N (2 at 1.96 and 2 at 1.97 Å) [TiN₄ tetrahedron]", "N1": "1 Ti at 1.97 Å and 5 Ba (1 at 2.57, 2 at 2.67 and 2 at 3.49 Å)", "N2": "1 Ti at 1.96 Å and 4 Ba (2 at 2.59 and 2 at 2.76 Å)", "F": "6 Ba (5 at 2.71 to 2.84 and 1 at 3.31 Å)"}, "shortest_distances_of_other_pairs_Å": {"Ba–Ti": 3.67}, "lowest_mixture_of_other_formulas": [{"formula": "Ba5Ti2N6", "space_group": "P-1", "share_of_atoms": 0.542, "formation_energy_eV_per_atom": -1.232, "structure_is_from": "the Materials Project"}, {"formula": "Ba2NF", "space_group": "R-3m", "share_of_atoms": 0.333, "formation_energy_eV_per_atom": -1.965, "structure_is_from": "the Materials Project"}, {"formula": "BaF2", "space_group": "Fm-3m", "share_of_atoms": 0.125, "formation_energy_eV_per_atom": -4.183, "structure_is_from": "the Materials Project"}], "energy_above_that_mixture_meV_per_atom": 83}, "notes_on_the_results": {"notes": ["Through its 2 N and 4 F, Ba1 shares faces with 4 Ba, edges with 4 Ba, and corners with 8 Ba (Ba–F–Ba 104 to 175°) and 2 Ti. Through its 4 N and 2 F, Ba2 shares faces with 3 Ba, edges with 3 Ba and 1 Ti, and corners with 9 Ba (Ba–N/F–Ba 88 to 166°) and 2 Ti. Through its 4 N, Ti shares edges with 4 Ba, and corners with 10 Ba.", "No moments survive from a start with parallel spins.", "The band gap is indirect, from the zone-boundary point k = (0.5, 0, 0) to Γ. The least direct gap lies at Γ. Here k is in the reciprocal axes of the conventional cell.", "At its size, the gap in r²SCAN is typically 20 to 40% too narrow, by our tests, and can be under half the real one."]}, "run_times": {"relaxation_and_ground_state": ["The learned potential PET-MAD, first guess at the structure, which DFT may not use (12 atoms): 11 s on 4 vCPUs (AMD EPYC).", "r²SCAN single point, 2 runs (12 atoms): 16 s (48 k-points, spin-polarised) and 24 s (144 k-points) on 4 vCPUs (AMD EPYC).", "r²SCAN relaxation (12 atoms, 48 k-points, 6 steps): 24 s on 4 vCPUs (AMD EPYC).", "r²SCAN single point with band energies, 2 runs (12 atoms, 45 k-points): 17 s (bands at 17 k-points) and 21 s (bands at 62 k-points) on 4 vCPUs (AMD EPYC).", "Together these used 7.5 vCPU-minutes."]}}